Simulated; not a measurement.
{"formula": "BaGeO3", "space_group": "C2/c", "property": "electric field gradients and quadrupole couplings", "method": {"name": "r²SCAN", "program": "dft", "known_error": "In our tests on 74 crystals, 83 quadrupole couplings of various elements lay typically 10% from the measured ones, and within 25% four times in five, though small ones can be far off."}, "notes": ["The gradients are for atoms at rest. Vzz is the tensor's principal value of largest size. A coupling is the size of eQVzz/h, for the isotope's tabulated quadrupole moment Q (Stone, IAEA, INDC(NDS)-0833, 2021). A site's number counts its element's sites in the structure's order.", "The remaining notes are on the crystal's structure and ground state.", "The gap in r²SCAN is typically 20 to 30% too narrow, by our tests."], "caution": "Some of these results are doubtful; see the notes after them.", "structure": {"cell": {"a": 11.072, "b": 11.688, "c": 5.11, "beta": 90.92}, "sites": [["Ba", "4e", 0, 0.1099, 0.25], ["Ba", "4e", 0, 0.6773, 0.25], ["Ge", "8f", 0.225, 0.4117, 0.2769], ["O", "8f", 0.1202, 0.1026, 0.7391], ["O", "8f", 0.1303, 0.2986, 0.2168], ["O", "8f", 0.1791, 0.4629, 0.5938]], "relaxed_in": "r²SCAN", "starting_structure": "a guess, made by putting other elements into another crystal's structure, and relaxing or resizing it with learned potentials"}, "values": {"sites": {"Ba1": {"Vzz_1e21_V_per_m2": -6.66, "asymmetry": 0.76, "isotope": "137Ba", "quadrupole_coupling_size_MHz": 38.0, "highest_NQR_line_MHz": 20.7}, "Ba2": {"Vzz_1e21_V_per_m2": -6.8, "asymmetry": 0.83, "isotope": "137Ba", "quadrupole_coupling_size_MHz": 38.8, "highest_NQR_line_MHz": 21.5}, "Ge": {"Vzz_1e21_V_per_m2": -12.5, "asymmetry": 0.74, "isotope": "73Ge", "quadrupole_coupling_size_MHz": 59.1, "highest_NQR_line_MHz": 9.4}, "O1": {"Vzz_1e21_V_per_m2": 9.05, "asymmetry": 0.11, "Vzz_axis": "towards a neighbouring Ge", "isotope": "17O", "quadrupole_coupling_size_MHz": 5.6, "highest_NQR_line_MHz": 1.68}, "O2": {"Vzz_1e21_V_per_m2": 9.82, "asymmetry": 0.25, "Vzz_axis": "towards a neighbouring Ge", "isotope": "17O", "quadrupole_coupling_size_MHz": 6.08, "highest_NQR_line_MHz": 1.8}, "O3": {"Vzz_1e21_V_per_m2": 9.55, "asymmetry": 0.49, "Vzz_axis": "at 23° to its shortest bond (to Ge)", "isotope": "17O", "quadrupole_coupling_size_MHz": 5.91, "highest_NQR_line_MHz": 1.7}}}, "ground_state": {"method": "r²SCAN", "program": "dft", "energy_above_hull_meV_per_atom": 63, "magnetic_order": "none"}, "notes_on_the_results": {"notes": ["By Löwdin's projections, O1's p orbital along the axis of Vzz holds 1.52 electrons, and the two across it 1.75 each on average; O2's p orbital along the axis of Vzz holds 1.52 electrons, and the two across it 1.77 each on average; O3's p orbital along the axis of Vzz holds 1.52 electrons, and the two across it 1.77 each on average. These counts move charge from anions to cations, so they compare only between sites with like neighbours, and to about 0.03 electron. In our tests such counts followed large changes of a gradient, but not always those of about 10%.", "Where the asymmetry is near 1, Vzz's sign and axis say little.", "The remaining notes are on the crystal's structure and ground state.", "The crystal lies 63 meV per atom above another structure of this formula, one from OQMD in space group C2/c too but with its atoms arranged differently.", "Another structure of this formula, one from the Materials Project in space group P2_12_12_1, lies 48 meV per atom below the crystal."]}, "run_times": {"this_property": ["r²SCAN single point with electric field gradients (20 atoms, 135 k-points): 12 s on 16 vCPUs (AMD EPYC).", "r²SCAN single point (20 atoms, 135 k-points): 14 s on 16 vCPUs (AMD EPYC).", "Together these used 6.9 vCPU-minutes."]}}